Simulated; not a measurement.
{"formula": "Bi(HSeO3)(SeO3)", "space_group": "Cmc2_1", "property": "Pockels effect", "method": {"name": "r²SCAN perturbation theory for χ⁽²⁾, the Raman tensors and the Born charges, and r²SCAN+rVV10 finite displacements for the vibrations at Γ, in a clamped cell at 0 K and at low optical frequency", "program": "The DFT code, with our own scripts for combining those by Veithen, Gonze and Ghosez's formula", "known_error": "In our tests on ten bulk crystals with gaps over 1.5 eV in r²SCAN, a main entry was typically 16% from the measured one and 0.6 to 1.3 times it, but three or four times off against films of AlN and GaN, and other entries were rougher."}, "notes": ["r is in Voigt's notation, with x, y and z along a, b and c. Symmetry gives the entries that aren't listed, and all change sign in the inverted crystal.", "Each largest value is over all polarisations of the light and directions of the field. The field's sense, which isn't given, is the one that makes r positive, and its parts' signs follow that.", "A field E changes the refractive index n by −n³rE/2.", "The groups that contain hydrogen are held in one orientation here. In a real crystal such groups often turn or are disordered, which can average their share of the effect away.", "Where a cation has a lone pair, as Pb, Bi and Sn can, r²SCAN can greatly overstate the polar distortion, as it did in PbTiO₃ and Sn₂P₂S₆.", "The tests that give the known error had no compound of Bi.", "The values leave out spin–orbit coupling.", "The remaining notes are on the crystal's structure and ground state.", "Without spin–orbit coupling, a wide gap in r²SCAN+rVV10 of an oxide of Bi is typically within about 10% of the measured edge of absorption.", "With spin–orbit coupling a gap in r²SCAN+rVV10 is usually too narrow, so it needn't be nearer the real one than the gap without."], "caution": "The crystal's structure or ground state is in some doubt; see the notes after the results.", "structure": {"cell": {"a": 5.704, "b": 6.706, "c": 17.17}, "sites": [["Bi", "4a", 0, -0.0634, 0], ["H", "4a", 0, 0.2844, 0.2859], ["Se", "4a", 0, 0.3576, 0.1072], ["Se", "4a", 0, 0.5528, 0.3684], ["O", "4a", 0, 0.2602, 0.0119], ["O", "4a", 0, 0.4268, 0.2756], ["O", "8b", 0.2289, 0.4317, 0.4084], ["O", "8b", 0.2296, 0.4848, 0.5952]], "relaxed_in": "r²SCAN+rVV10", "starting_structure": "a calculated one from the Materials Cloud three-dimensional crystals database, as copied in the data set Massive Atomic Diversity"}, "values": {"largest_r_pm_per_V": 4.75, "largest_n3r_pm_per_V": 23.9, "largest_n3r_over_the_permittivity_along_the_field_pm_per_V": 5.13, "of_the_largest_r": {"light_polarised": "along c", "field": "along c", "electrons_part_pm_per_V": 0.96, "ions_part_pm_per_V": 3.79, "clamped_permittivity_along_the_field": 4.67, "vibrations_that_give_most": [{"frequency_cm-1": 580, "part_pm_per_V": 2.6, "kinetic_energy": "82% on O and 17% on Se"}, {"frequency_cm-1": 181, "part_pm_per_V": 1.19, "kinetic_energy": "59% on O, 22% on Se and 14% on Bi"}, {"frequency_cm-1": 107, "part_pm_per_V": 1.03, "kinetic_energy": "52% on Se, 27% on O and 21% on Bi"}]}, "r_pm_per_V": {"r33": -4.75, "r42": -0.87, "r23": -0.6, "r13": -0.31, "r51": 0.03}, "electrons_parts_pm_per_V": {"r33": -0.96, "r42": -0.34, "r23": -0.31, "r13": -0.15, "r51": -0.19}, "ions_parts_pm_per_V": {"r33": -3.79, "r42": -0.53, "r23": -0.28, "r13": -0.16, "r51": 0.22}, "refractive_indices_for_light_polarised": {"along a": 1.964, "along b": 1.782, "along c": 1.714}}, "ground_state": {"method": "r²SCAN+rVV10", "program": "dft", "energy_above_hull_meV_per_atom": 49, "magnetic_order": "none"}, "notes_on_the_results": {"notes": ["The electrons' response keeps r²SCAN's own gap, which is about 4.2 eV on its k-mesh, though a mesh can miss the band edges. The cell is clamped, as above its acoustic resonances, so the part that a piezoelectric strain adds is left out.", "The product n³r is largest for about the same light and field as r.", "The ratio of n³r to the clamped permittivity along the field is largest for about the same light and field as r.", "The remaining notes are on the crystal's structure and ground state.", "The crystal's relaxation moved far from the starting structure.", "Another structure of this formula, in space group Cc, lies 22 meV per atom below the crystal."]}, "run_times": {"this_property": ["r²SCAN DFPT Raman tensors and χ⁽²⁾ with their ground state (20 atoms, 16 k-points, 72-point k-mesh for the density and further k-points of its own for the field's response): 2.4 min on 16 vCPUs (AMD EPYC).", "r²SCAN+rVV10 finite-difference Γ-point phonons with their ground state (20 atoms, 32 k-points): 2.2 min on 16 vCPUs (AMD EPYC).", "r²SCAN DFPT permittivity and Born charges with their ground state (20 atoms, 32 k-points, further k-points of its own for the field's response): 16 s on 16 vCPUs (AMD EPYC).", "Together these used 78 vCPU-minutes."]}}